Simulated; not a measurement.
{"formula": "LaAg5S4", "space_group": "C2/m", "property": "band gap under pressure", "method": {"name": "r²SCAN, from cells of slightly less and more volume with the shape and atoms relaxed, at 0 K", "program": "dft", "known_error": "In our tests of r²SCAN on nine mostly stiff crystals without moments, the gap's dE/d ln V was on average 1.0 eV from the measured one and its dE/dP 7 meV per GPa, though a soft crystal's error per GPa can be many times that."}, "notes": ["The remaining notes are on the crystal's structure and ground state.", "r²SCAN puts Cu's and Ag's filled d levels too high, so such a compound's gap is typically 0.6 to 1.1 eV too narrow, and can close."], "caution": "Some of these results are doubtful; see the notes after them.", "structure": {"cell": {"a": 8.185, "b": 14.099, "c": 4.257, "beta": 115.2}, "sites": [["Ag", "2a", 0, 0, 0], ["Ag", "8j", 0.2313, 0.3207, 0.2184], ["La", "2d", 0, 0.5, 0.5], ["S", "4h", 0, 0.2929, 0.5], ["S", "4i", 0.2349, 0, 0.7881]], "relaxed_in": "r²SCAN", "starting_structure": "a calculated one from the Alexandria database"}, "values": {"gap_slope_with_pressure_meV_per_GPa": null, "gap_slope_with_log_volume_eV": null, "least_direct_gap_slope_with_log_volume_eV": 1.38, "hydrostatic_bulk_modulus_GPa": 53.8}, "ground_state": {"method": "r²SCAN", "program": "dft", "energy_above_hull_meV_per_atom": 56, "band_gap_eV": 0.54, "magnetic_order": "none"}, "notes_on_the_results": {"notes": ["With 2% less and more volume (steps of 0.02 in ln V), and the shape and atoms relaxed, the pressure changes by +1.14 and −1.01 GPa, which is a bulk modulus of 53.8 GPa. Each 1% of volume changes a by 0.06%, b by 0.25% and c by 0.47%, and the angles too.", "The r²SCAN gap changes by −2 meV when squeezed and by −6 meV when stretched. Those make no single slope. The squeezed side alone gives a dE/d ln V of 0.12 eV and the stretched side −0.28, and neither counts as a result.", "The least direct gap changes by −28 meV when squeezed and by +27 meV when stretched, so its dE/d ln V is 1.38 eV and its dE/dP is −25.6 meV per GPa."]}, "run_times": {"this_property": ["r²SCAN relaxation in a fixed cell, 9 runs (10 atoms, 192 k-points): from 10 s (1 step) to 23 s (5 steps) on 16 vCPUs (AMD EPYC), summing to 2.6 min.", "r²SCAN single point with band energies, 3 runs (10 atoms, bands at 52 k-points): from 19 s (120 k-points) to 20 s (112 k-points) on 4 vCPUs (AMD EPYC), summing to 58 s.", "Together these used 45 vCPU-minutes."]}}